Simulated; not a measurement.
{"formula": "CsLaFeS3", "space_group": "P2_1/m", "property": "effective masses", "method": {"name": "r²SCAN+rVV10 without spin–orbit coupling or phonons, as the bare bands' conductivity masses, averaged over each edge's carriers at 300 K", "program": "The DFT code and BoltzTraP2 26.3.1"}, "notes": ["A carrier's mass is the harmonic mean over directions.", "The distance to the next band is the least at one k-point, among the states within 0.1 eV of the edge.", "The masses are averaged over magnetic domains.", "The moments are held in their order, which a real crystal may have lost at 300 K. Another order, even of nearly the same energy, can halve or double a heavy mass.", "Values are capped at 50 mₑ. A heavier mass is only rough, and the interpolation's noise can make it far too light.", "The remaining notes are on the crystal's structure and ground state.", "r²SCAN's large moments can open a gap in a chalcogenide or pnictide of Fe, Co or Ni that is really a metal, as FeSe is, though a real gap may also be over twice as wide.", "r²SCAN+rVV10 can choose the wrong magnetic order, or give one to a crystal that really has none.", "r²SCAN puts the magnetic metals Cr, Fe and Co too low in energy beside many of their compounds, so this crystal's energy above the hull may be too high."], "caution": "Some of these results are doubtful; see the notes after them.", "values": {"electron_mass_mₑ": 30, "electron_masses_by_direction_mₑ": {"along b": 13, "at 12° from [101]": 49, "at 11° from [10−1]": "over 50"}, "electron_density_of_states_mass_mₑ": 14, "effective_density_of_conduction_states_at_300_K_per_cm3": 1.3e+21, "distance_to_the_next_conduction_band_of_its_spin_eV": 0.31, "hole_mass_mₑ": 9.4, "hole_masses_by_direction_mₑ": {"along b": 3.3, "at 3° from c": "over 50", "at 3° from the normal to the bc plane": "over 50"}, "hole_density_of_states_mass_mₑ": 8.2, "effective_density_of_valence_states_at_300_K_per_cm3": 5.9e+20, "distance_to_the_next_valence_band_of_its_spin_eV": 0.63}, "structure": {"cell": {"a": 9.642, "b": 4.123, "c": 9.612, "beta": 107.36}, "sites": [["Cs", "2e", 0.1933, 0.25, 0.2262], ["La", "2e", 0.6627, 0.25, 0.155], ["Fe", "2e", 0.0733, 0.25, 0.5897], ["S", "2e", 0.1252, 0.25, 0.8385], ["S", "2e", 0.5416, 0.25, 0.8458], ["S", "2e", 0.8305, 0.25, 0.4709]], "relaxed_in": "r²SCAN+rVV10", "starting_structure": "a calculated one from the Open Quantum Materials Database"}, "ground_state": {"method": "r²SCAN+rVV10", "program": "dft", "energy_above_hull_meV_per_atom": 68, "magnetic_order": "antiferromagnetic"}, "notes_on_the_results": {"notes": ["Electrons: 13.3 mₑ along b, 49.3 at 12° from [101] and 230 at 11° from [10−1], with a harmonic mean of 30.1. Their density-of-states mass, with all bands and valleys, is 13.6 mₑ. At the edge's own wavevector, the next band of its spin lies 0.37 eV higher. Among the states within 0.1 eV of the edge, that vertical distance falls to about 0.31 eV.", "Holes: 3.33 mₑ along b, 57 at 3° from c and 950 at 3° from the normal to the bc plane, with a harmonic mean of 9.39. Their density-of-states mass, with all bands and valleys, is 8.23 mₑ. At the edge's own wavevector, the next band of its spin lies 0.74 eV lower. Among the states within 0.1 eV of the edge, that vertical distance falls to about 0.63 eV.", "The gap of these bands, 0.35 eV, is well under HSE06's, 2.25, but HSE06 can overstate the gaps of such compounds, so either may be the nearer.", "The real crystal may be a metal, without these band edges.", "The magnetic cell is twice as large as the crystal's primitive cell. That folds the bands, so the next band can be the same one, brought from another wavevector.", "The remaining notes are on the crystal's structure and ground state.", "In its magnetic order, a distortion shifts atoms by up to 0.07 Å, which is averaged out in the structure that is given."], "on_the_method": {"known_error": "We have no test on magnets or on bands as narrow as its electrons' and holes', whose masses depend strongly on the functional, and whose real carriers often hop as small polarons."}}, "run_times": {"this_property": ["r²SCAN+rVV10 single point with band energies, 5 runs (24 atoms, 64 k-points, spin-polarised): from 36 s (bands at 42 k-points) to 4.5 min (bands at 281 k-points) on 16 vCPUs, summing to 11 min.", "BoltzTraP2, band interpolation and Boltzmann transport (24 atoms, 10 bands, 295 irreducible k-points): 4 s on 4 vCPUs (Intel Xeon).", "Together these used 2.8 vCPU-hours."]}}